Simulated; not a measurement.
{"formula": "Ag3PS4", "space_group": "Pmn2_1", "property": "quasiparticle band gap", "method": {"name": "G₀W₀ from r²SCAN with the DFT code's correction for the incomplete basis, without phonons or spin–orbit coupling, but for the values that name the coupling", "program": "The DFT code, with the basis correction from", "known_error": "In our tests on 29 compounds of Ag, G₀W₀ from r²SCAN with the basis correction and the self-energy's diagonal alone missed 16 measured band gaps by 0.2 eV on average (by 7% in the median) and by 0.4 at worst, and was too wide in 4 and too narrow in 12. It lay from 0.27 eV below to 0.70 eV above the 13 measured optical gaps, which excitons can lower, and differed from them by 9% in the median. Spin–orbit coupling was included in those tests."}, "notes": ["For the gap with spin–orbit coupling, each band edge is moved as the coupling moves it in r²SCAN.", "Excitons absorb light below this gap: by some tens of meV in a covalent semiconductor, by up to several tenths of an eV in an oxide, and by 1 to 4 eV where molecular ions or separate groups, such as NO₂⁻ or VO₄³⁻, hold them."], "structure": {"cell": {"a": 7.64, "b": 6.902, "c": 6.518}, "sites": [["Ag", "2a", 0, 0.1469, 0], ["Ag", "4b", 0.2245, 0.3006, 0.4476], ["P", "2a", 0, 0.806, 0.4711], ["S", "2a", 0, 0.0776, 0.6022], ["S", "2a", 0, 0.8084, 0.157], ["S", "4b", 0.2202, 0.6577, 0.5694]], "relaxed_in": "r²SCAN", "starting_structure": "a measured one from the Crystallography Open Database"}, "values": {"band_gap_eV": 2.47, "gap_type": "direct", "valence_top_at": "Γ", "conduction_bottom_at": "Γ", "least_direct_gap_eV": 2.47, "numerical_error_eV": 0.25, "quasiparticle_weight_at_valence_top": 0.77, "quasiparticle_weight_at_conduction_bottom": 0.8, "gap_between_the_same_states_in_r²SCAN_eV": 1.52, "gap_between_the_same_states_with_bare_exchange_eV": 8.8, "band_gap_with_spin_orbit_eV": 2.47, "least_direct_gap_with_spin_orbit_eV": 2.47}, "measured": ["Measured: band gap 2.43 eV (powder, diffuse reflectance).", "Measured: optical gap 2.43 eV (at room temperature, by diffuse reflectance)."], "ground_state": {"method": "r²SCAN", "program": "dft", "energy_above_hull_meV_per_atom": 0, "band_gap_eV": 1.52, "magnetic_order": "none"}, "notes_on_the_results": {"notes": ["On 16 k-points, with the screening and the empty bands cut off at 100 eV, G₀W₀'s gap is an unconverged 2.14 eV between the final edge states. Extrapolating the mesh, from 8 and 16 points, changes that by +0.03 eV. The DFT code's own correction for the incomplete basis, taken from two further runs on that finer mesh, one without it and one with it and with the program's own choice of bands and screening cutoff, changes it by +0.31 eV. The numerical error is about ±0.25 eV, mostly from the basis. The basis's share of that error isn't measured for this crystal, but is taken as 40% of the correction, and at least 0.25 eV.", "The compact d levels of Ag converge very slowly with the basis in GW, so where they form a band edge, the gap rests on the DFT code's correction for that basis, and may be off by a few tenths of an eV.", "Spin–orbit coupling changes r²SCAN's gap by under 0.02 eV.", "As is usual, this G₀W₀ takes only the self-energy's diagonal, and linearises the quasiparticle equation. The weights Z are from the runs without the basis correction.", "The DFT code gives the quasiparticle levels and their correction for the basis, and our own scripts extrapolate them in k-points and interpolate them onto a denser mesh of k-points."]}, "run_times": {"this_property": ["G₀W₀@r²SCAN quasiparticle energies with their ground state (16 atoms, 8 k-points, 867 bands, 100 eV screening cutoff): 69 s on 4 vCPUs (Intel Xeon).", "G₀W₀@r²SCAN quasiparticle energies with their ground state (16 atoms, 16 k-points, 867 bands, 100 eV screening cutoff): 39 s on 16 vCPUs (AMD EPYC).", "r²SCAN single point with band energies (16 atoms, 36 k-points, bands at 2 k-points): 19 s on 4 vCPUs (Intel Xeon).", "G₀W₀@r²SCAN quasiparticle energies without the basis correction, with their ground state (16 atoms, 16 k-points, 867 bands, 100 eV screening cutoff): 1.9 min on 4 vCPUs (Intel Xeon).", "G₀W₀@r²SCAN quasiparticle energies with the basis correction, with their ground state (16 atoms, 16 k-points, 523 bands, 101 eV screening cutoff): 88 s on 4 vCPUs (Intel Xeon).", "r²SCAN+SOC single point with band energies (16 atoms, 36 k-points, with a search for the band edges over many further k-points): 20 s on 16 vCPUs (AMD EPYC).", "Together these used 35 vCPU-minutes."]}}